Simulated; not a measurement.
{"formula": "NbWPt6", "space_group": "P-6m2", "property": "relaxed structure and formation energy", "method": {"name": "r²SCAN", "program": "our DFT code", "known_error": "On alloys and other crystals with few anions or none in our tests, it missed measured formation enthalpies by 0.05 eV per atom and volumes by 1.5% on average. Its competing phases and elements may have used any of our builds. Put on one zero, their energies agreed within 0.13 meV per atom in nine of ten, but about one magnetic run in fifty ended in another state."}, "notes": ["A learned potential took the relaxation's first steps, and DFT finished it. No distortion of lower symmetry was looked for, except any that an order of spins or orbitals brings, so the crystal may be unstable against one.", "The values with spin–orbit coupling rest on a further run, with no atom moved. All the others leave it out. In our tests on six compounds, our DFT code and VASP differed by 0.01 eV per atom on average in the coupling's effect on the formation energy.", "The hull is built from a list of measured and predicted phases of these elements, in the same method. Most of those were relaxed by a learned potential and then loosely by DFT, which in a few left the potential's cell as it was.", "In our tests the cohesive energies of 22 transition metals missed by 0.4 eV per atom on average, and a compound carries its elements' errors in proportion.", "The states at the Fermi level are averaged over about 0.1 eV.", "A label such as Pt1 counts that element's sites, in the structure's order.", "The formation energy is relative to bcc Nb, bcc W and fcc Pt.", "Our list of phases has no other structure of this formula, so none was compared."], "values": {"formation_energy_eV_per_atom": -0.468, "energy_above_hull_meV_per_atom": 46, "cohesive_energy_eV_per_atom": 6.53, "band_gap_eV": 0.0, "states_at_fermi_level_per_eV_per_atom": 0.35, "unenhanced_sommerfeld_coefficient_mJ_per_K2_per_mol_of_atoms": 0.83, "density_g_per_cm3": 19.43, "volume_Å3_per_atom": 15.46, "magnetic_order": "none", "formation_energy_with_spin_orbit_eV_per_atom": -0.447, "band_gap_with_spin_orbit_eV": 0.0, "states_at_fermi_level_with_spin_orbit_per_eV_per_atom": 0.34, "dimensions_of_bonding": 3, "is_polar": false, "nearest_neighbours_Å": {"Pt–Pt": 2.69, "Nb–Pt": 2.77, "W–Pt": 2.77}, "neighbours": {"Nb": "12 Pt (6 at 2.77 and 6 at 2.81 Å) [anticuboctahedron]", "W": "12 Pt (6 at 2.77 and 6 at 2.80 Å) [anticuboctahedron]", "Pt1": "8 Pt (2 at 2.69 and 6 at 2.85 Å), 2 Nb at 2.77 Å and 2 W at 2.80 Å [anticuboctahedron]", "Pt2": "8 Pt (2 at 2.73, 2 at 2.81 and 4 at 2.85 Å), 2 W at 2.77 Å and 2 Nb at 2.81 Å [anticuboctahedron]"}, "shortest_distances_of_other_pairs_Å": {"Nb–W": 3.96}, "lowest_mixture_of_other_formulas": [{"formula": "NbPt3", "space_group": "Pmmn", "share_of_atoms": 0.4, "formation_energy_eV_per_atom": -0.724, "structure_is_from": "the Materials Project"}, {"formula": "WPt2", "space_group": "Immm", "share_of_atoms": 0.375, "formation_energy_eV_per_atom": -0.348, "structure_is_from": "the Materials Project"}, {"formula": "NbPt8", "space_group": "I4/mmm", "share_of_atoms": 0.225, "formation_energy_eV_per_atom": -0.415, "structure_is_by_analogy": true}], "energy_above_that_mixture_meV_per_atom": 46}, "structure": {"cell": {"a": 5.535, "c": 4.661}, "sites": [["Nb", "1a", 0, 0, 0], ["W", "1d", "1/3", "2/3", 0.5], ["Pt", "3j", 0.4952, 0.5048, 0], ["Pt", "3k", 0.8358, 0.1642, 0.5]], "relaxed_in": "r²SCAN", "before_relaxation": {"source": "a calculated one from the Open Quantum Materials Database", "space_group": "P-6m2", "cell": {"a": 5.576, "c": 4.625}, "sites": [["Nb", "1a", 0, 0, 0], ["W", "1d", "1/3", "2/3", 0.5], ["Pt", "3j", 0.4951, 0.5049, 0], ["Pt", "3k", 0.836, 0.164, 0.5]]}}, "notes_on_the_results": {"notes": ["No lower state came from starting with parallel or opposed spins."]}, "run_times": {"relaxation_and_ground_state": ["The learned potential PET-MAD, first guess at the structure, which DFT may not use (8 atoms): 14 s on 4 vCPUs (AMD EPYC).", "Our DFT code, r²SCAN single point, 8 runs: from 18 s (8 atoms, 392 k-points, light settings) to 44 s (16 atoms, 196 k-points, spin-polarised, light settings) on 4 vCPUs (Intel Xeon), summing to 4.0 min.", "Our DFT code, r²SCAN single point, 2 runs (16 atoms, 192 k-points, spin-polarised, light settings): 23 to 26 s each on 16 vCPUs.", "Our DFT code, r²SCAN relaxation (8 atoms, 392 k-points, 5 steps): 43 s on 4 vCPUs (Intel Xeon).", "Our DFT code, r²SCAN single point with band energies (8 atoms, 441 k-points, bands at 152 k-points): 30 s on 4 vCPUs (Intel Xeon).", "Our DFT code, r²SCAN single point with density of states (8 atoms, 189 k-points, 1,512-point k-mesh for the density of states): 21 s on 4 vCPUs (Intel Xeon).", "Our DFT code, r²SCAN+SOC single point with density of states (8 atoms, 189 k-points, 1,512-point k-mesh for the density of states): 20 s on 16 vCPUs (AMD EPYC).", "Together these used 41 vCPU-minutes."]}}